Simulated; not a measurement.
{"formula": "Ba3LaInO6", "space_group": "R-3c", "property": "electronic permittivity and Born charges", "method": {"name": "HSE06 perturbation theory, with the ions held, on the structure from r²SCAN", "program": "dft", "known_error": "In our tests of HSE06 on 19 crystals without moments, the electronic permittivity was typically 2% from the measured one, and at worst 35% too low."}, "notes": ["The indices and the reflectance, at normal incidence, hold well below the gap and above the vibrations, and the polarisability is by Clausius and Mossotti's relation. A single permittivity is a mean over directions, and the single index and the reflectance follow from the mean electronic permittivity. The principal indices are listed lowest first, and the birefringence is their spread.", "Tensors have x along a and y in the plane of a and b, and a Born tensor is that of the atom at its site's listed position, with a row for each direction of the field.", "The structure's stability wasn't tested in HSE06.", "The remaining notes are on the crystal's structure and ground state.", "The gap in r²SCAN is typically 20 to 30% too narrow, by our tests."], "values": {"electronic_permittivity": 3.89, "refractive_index": 1.97, "principal_refractive_indices": [1.952, 1.952, 2.016], "birefringence": 0.064, "reflectance_below_the_gap": 0.107, "electronic_polarisability_Å3_per_formula_unit": 22.9, "electronic_permittivity_tensor": [[3.81, 0, 0], [0, 3.81, 0], [0, 0, 4.06]], "born_charges_e": [{"site": "Ba", "mean": 2.7, "tensor": [[2.79, 0, 0], [0, 2.8, 0.29], [0, 0.18, 2.5]]}, {"site": "La", "mean": 3.81, "tensor": [[3.06, 0, 0], [0, 3.06, 0], [0, 0, 5.3]]}, {"site": "In", "mean": 3.17, "tensor": [[2.92, 0.04, 0], [-0.04, 2.92, 0], [0, 0, 3.66]]}, {"site": "O", "mean": -2.51, "tensor": [[-2.18, 0.33, -0.02], [0.26, -2.61, -0.04], [0.02, -0.15, -2.74]]}]}, "structure": {"cell": {"a": 10.523, "c": 12.231}, "sites": [["Ba", "18e", 0.3638, 0, 0.25], ["La", "6a", 0, 0, 0.25], ["In", "6b", 0, 0, 0], ["O", "36f", 0.0207, 0.1761, 0.3883]], "relaxed_in": "r²SCAN", "starting_structure": "a guess, made by putting other elements into another crystal's structure, and relaxing or resizing it with learned potentials"}, "ground_state": {"method": "r²SCAN", "program": "dft", "energy_above_hull_meV_per_atom": 0, "magnetic_order": "none"}, "run_times": {"this_property": ["HSE06 single point (22 atoms, 2×2×2 k-mesh): 13 s on 16 vCPUs (AMD EPYC).", "HSE06 DFPT permittivity and Born charges with their ground state (22 atoms, 2×2×2 k-mesh, further k-points of its own for the field's response): 67 s on 16 vCPUs (AMD EPYC).", "Together these used 21 vCPU-minutes."]}}